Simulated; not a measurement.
{"formula": "Ga2SiSe", "space_group": "I-42d", "property": "surface energy and band edges", "of": {"face": "(0 0 1)", "termination": "half a plane of Ga, with SiSe at 1.44 Å beneath it as cut"}, "method": {"name": "r²SCAN on a slab, with HSE06 for the band edges that are marked so", "program": "dft", "known_error": "In our tests on ten faces, ionisation energies were on average 0.4 eV off in HSE06 and 0.8 in r²SCAN, and up to 1.1 and 1.7 too low (MgO), and seven faces' affinities 0.3 and 0.4 eV off on average, and up to 0.9 and 1.2; the surface energy is untested."}, "notes": ["The band edges are the crystal's own, and leave out the face's states in the gap.", "The cut leaves half of one plane on each side, and a face that ends in a whole plane can have very different values.", "The cut breaks 6.2 Ga–Se (2.56 Å) and 6.2 Ga–Si (2.38 Å) bonds per nm², for the two new faces together.", "The slab is bare and stoichiometric. A learned potential (PET-OMat) chose its cut and starting positions, from which r²SCAN relaxed it, with its middle held. A reconstruction may have been missed.", "The remaining notes are on the crystal's structure and ground state.", "The gap in r²SCAN is typically 20 to 30% too narrow, by our tests."], "caution": "Some of these results are doubtful; see the notes after them.", "values": {"surface_energy_J_per_m2": 0.99, "ionisation_energy_eV": 5.01, "electron_affinity_eV": 3.62, "ionisation_energy_hse06_eV": 5.17, "electron_affinity_hse06_eV": 3.42, "gap_at_face_eV": 0.95, "empty_surface_states_below_conduction_bottom_eV": 0.44, "tensile_surface_stress_averaged_over_directions_N_per_m": 0.2, "outer_atoms_move_out_from_slab_middle_A": {"Ga": -1.19}}, "structure": {"cell": {"a": 5.679, "c": 11.481}, "sites": [["Ga", "8d", 0.2233, 0.25, 0.125], ["Si", "4a", 0, 0, 0], ["Se", "4b", 0, 0, 0.5]], "relaxed_in": "r²SCAN", "starting_structure": "a calculated one from the Alexandria database", "slab": {"atoms": 32, "thickness_A": 23.0, "surface_cell": {"a": 5.68, "b": 5.68, "gamma": 90.0}}}, "ground_state": {"method": "r²SCAN", "program": "dft", "energy_above_hull_meV_per_atom": 37, "magnetic_order": "none"}, "notes_on_the_results": {"notes": ["Relaxing moves Ga atoms by up to 1.2 Å, so the values are of a face that has rearranged, and may no longer end as it was cut."]}, "run_times": {"this_property": ["The learned potential PET-OMat, first guess at the structure, which DFT may not use (8 atoms): 8 s on 4 vCPUs (Intel Xeon).", "The learned potential PET-OMat, screening and relaxations of candidate slabs, 3 runs (at most 128 atoms): from 78 s (1 face) to 4.7 min (13 faces) on 16 vCPUs (AMD EPYC), summing to 7.4 min.", "r²SCAN relaxation in a fixed cell (24 atoms, 9 k-points, cell with vacuum, 6 steps): 54 s on 4 vCPUs (Intel Xeon 6975P-C).", "r²SCAN single point, 3 runs: from 8 s (8 atoms, 54 k-points) to 87 s (8 atoms, 1,040 k-points) on 4 vCPUs (AMD EPYC), summing to 2.2 min.", "r²SCAN relaxation in a fixed cell, 5 runs (cell with vacuum): from 16 s (24 atoms, 9 k-points, 6 steps) to 53 s (64 atoms, 6 k-points, 5 steps) on 16 vCPUs (AMD EPYC), summing to 2.8 min.", "r²SCAN single point, 9 runs: from 17 s (40 atoms, 9 k-points, cell with vacuum) to 2.7 min (64 atoms, 50 k-points, cell with vacuum) on 16 vCPUs (AMD EPYC), summing to 7.8 min.", "r²SCAN single point, 8 runs: from 10 s (8 atoms, 60 k-points) to 38 s (24 atoms, 16 k-points, cell with vacuum) on 4 vCPUs (AMD EPYC), summing to 2.8 min.", "r²SCAN single point with band energies, 3 runs (cell with vacuum): from 45 s (32 atoms, 16 k-points, bands at 28 k-points) to 1.8 min (64 atoms, 8 k-points, bands at 18 k-points) on 16 vCPUs (AMD EPYC), summing to 3.3 min.", "r²SCAN single point with band energies (8 atoms, 75 k-points, bands at 1 k-point): 7 s on 4 vCPUs (AMD EPYC).", "HSE06 single point with band energies (8 atoms, 75 k-points, bands at 2 k-points): 19 s on 16 vCPUs (AMD EPYC).", "HSE06 single point, 3 runs (cell with vacuum): from 29 s (24 atoms, 4 k-points) to 93 s (48 atoms, 3 k-points) on 16 vCPUs (AMD EPYC), summing to 2.8 min.", "Together these used 6.9 vCPU-hours.", "These runs were for 5 cuts of its faces together."]}}